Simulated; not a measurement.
{"formula": "SrY2O4", "space_group": "Pnma", "property": "Seebeck coefficient against doping and temperature", "of": {"carriers": "electrons"}, "method": {"name": "Boltzmann equation at a constant relaxation time, on HSE06's bands with spin–orbit coupling, as our own script fitted them to its levels and r²SCAN's", "program": "The DFT code and BoltzTraP2 26.3.1", "known_error": "In our only tests with gaps over 1 eV in r²SCAN, on three oxides and TiCoSb, whose gaps reach 2.2 eV, it fell short of all 14 measured coefficients, typically by a third. Our checks add no k-points between the lines that a note describes, so a value can occasionally be off by several times what they show, above all where many bands cross near an edge, as in a supercell."}, "notes": ["Each mass is that of one parabolic band with as many electrons and the same conductivity or Seebeck coefficient.", "The values without an axis are for grains of all orientations side by side.", "While one sign of carrier conducts, the coefficient depends on how the relaxation time changes with energy, and not on its length. The second set of values has scattering in proportion to the density of states, which in doped crystals missed measurements by more, nearly always falling short, and sometimes had the wrong sign.", "The highest power factor is sought among the dopings of 10¹⁷ to 10²¹ per cm³ that give the coefficient the carriers' own sign, and leave the Fermi level within 0.5 eV of the gap.", "Doping only moves the Fermi level in the static crystal's bands, which is crude at 10²¹ per cm³. Phonon drag and polarons are left out, and whether the crystal can be so doped or so heated isn't calculated.", "The remaining notes are on the crystal's structure and ground state.", "The gap in r²SCAN is typically 20 to 30% too narrow, by our tests."], "structure": {"cell": {"a": 10.072, "b": 3.409, "c": 11.92}, "sites": [["Sr", "4c", 0.2472, 0.25, 0.1496], ["Y", "4c", 0.0769, 0.25, 0.3879], ["Y", "4c", 0.0771, 0.25, 0.8895], ["O", "4c", 0.075, 0.25, 0.5773], ["O", "4c", 0.2886, 0.25, 0.8249], ["O", "4c", 0.3742, 0.25, 0.5199], ["O", "4c", 0.4853, 0.25, 0.2839]], "relaxed_in": "r²SCAN", "starting_structure": "a measured one from the Crystallography Open Database"}, "values": {"net_doping_per_cm3": [1e+18, 1e+19, 1e+20, 1e+21], "seebeck_coefficient_microvolt_per_K": {"300 K": [-467, -272, -106, -24], "600 K": [-560, -362, -177, -46], "900 K": [-613, -415, -223, -68]}, "seebeck_coefficient_with_scattering_by_density_of_states_microvolt_per_K": {"300 K": [-421, -228, -74, -11], "600 K": [-511, -315, -135, -21], "900 K": [-562, -365, -177, -32]}, "seebeck_coefficient_by_axis_microvolt_per_K": {"a": {"300 K": [-465, -270, -105, -20], "600 K": [-558, -361, -176, -38], "900 K": [-610, -412, -220, -57]}, "b": {"300 K": [-468, -273, -107, -28], "600 K": [-560, -363, -177, -54], "900 K": [-614, -417, -225, -78]}, "c": {"300 K": [-467, -273, -106, -21], "600 K": [-560, -363, -177, -40], "900 K": [-612, -414, -222, -59]}}, "conductivity_over_relaxation_time_1e18_per_ohm_m_s": {"300 K": [0.036, 0.36, 3.5, 31], "600 K": [0.035, 0.35, 3.5, 31], "900 K": [0.034, 0.34, 3.4, 29]}, "conductivity_over_relaxation_time_by_axis_1e18_per_ohm_m_s": {"a": {"300 K": [0.022, 0.22, 2.1, 18], "600 K": [0.021, 0.21, 2.1, 17], "900 K": [0.02, 0.2, 2.0, 16]}, "b": {"300 K": [0.052, 0.52, 5.1, 46], "600 K": [0.051, 0.51, 5.1, 46], "900 K": [0.05, 0.5, 5.0, 45]}, "c": {"300 K": [0.034, 0.34, 3.3, 30], "600 K": [0.033, 0.33, 3.3, 28], "900 K": [0.032, 0.32, 3.2, 27]}}, "fermi_level_above_the_conduction_band_bottom_eV": {"300 K": [-0.08, -0.01, 0.09, 0.41], "600 K": [-0.21, -0.08, 0.06, 0.4], "900 K": [-0.36, -0.18, 0.02, 0.39]}, "conductivity_mass_in_electron_masses": {"300 K": [0.78, 0.78, 0.8, 0.9], "600 K": [0.8, 0.8, 0.81, 0.92], "900 K": [0.82, 0.82, 0.83, 0.96]}, "seebeck_mass_in_electron_masses": {"300 K": [0.81, 0.82, 0.83, 0.81], "600 K": [0.83, 0.84, 0.85, 0.78], "900 K": [0.84, 0.84, 0.84, 0.78]}, "highest_power_factor_over_relaxation_time_1e10_W_per_m_K2_s": {"300 K": 4.0, "600 K": 12, "900 K": 20}, "doping_at_that_power_factor_per_cm3": {"300 K": 7e+19, "600 K": 2e+20, "900 K": 3e+20}, "seebeck_coefficient_at_that_power_factor_microvolt_per_K": {"300 K": -124, "600 K": -130, "900 K": -146}, "gap_of_these_bands_eV": 5.31}, "ground_state": {"method": "r²SCAN", "program": "dft", "energy_above_hull_meV_per_atom": 0, "magnetic_order": "none"}, "notes_on_the_results": {"notes": ["The bands are r²SCAN's, corrected by a fit to HSE06's own levels at 38 k-points. Near the edges the fit misses a point that is left out of it by about 2 meV, on average.", "The bands have a gap of 5.31 eV, against a gap of 4.29 eV in r²SCAN with spin–orbit coupling.", "Within 0.3 eV of their bottom, the conduction bands have minima at Γ (one valley).", "The sums count the calculated bands' states within 1.2 eV of the band edges, with BoltzTraP2's limit on the Fermi function's argument (fd._FD_XMAX) set to 60. For the second set, our script finds the mean squared velocity at each energy in bins of 0.005 meV, on up to eight randomly shifted k-meshes.", "BoltzTraP2 interpolated the bands from 405 k-points that symmetry leaves distinct, and misses further points near the edges by about 1 meV. The crystal's lattice planes lie up to 11.9 Å apart, so each k-point near a band edge was put on a line of 16 across the zone, at right angles to those planes. As a check, the sums were repeated with lines of half as many, and with a Fourier series that is smoother from one line to the next, each time with other random shifts. That changes the given tables of Seebeck coefficients and conductivities by 5% or less, with a coefficient's size taken as at least 86 μV/K and at most 500."]}, "run_times": {"this_property": ["r²SCAN+SOC single point with band energies, 9 runs (28 atoms, 24 k-points): from 33 s (bands at 8 k-points) to 2.9 min (bands at 62 k-points) on 16 vCPUs, summing to 11 min.", "Gaussian-process model of a hybrid's correction to the bands, 3 runs: 1 to 2 s each on 4 vCPUs (Intel Xeon), summing to 4 s.", "HSE06+SOC single point with band energies, 5 runs (28 atoms, 12 k-points, bands at 6 k-points, light settings): 1.8 to 2.2 min each on 32 vCPUs (AMD EPYC), summing to 10 min.", "BoltzTraP2, band interpolation and Boltzmann transport, 3 runs (28 atoms, 28 bands): from 30 s (219 irreducible k-points) to 39 s (405 irreducible k-points) on 4 vCPUs (AMD EPYC), summing to 1.8 min.", "BoltzTraP2, band interpolation and search for valleys (28 atoms, 28 bands, 99 irreducible k-points): 3 s on 4 vCPUs (AMD EPYC).", "Together these used 8.7 vCPU-hours."]}}